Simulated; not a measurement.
{"formula": "La3Pt2B2N3", "space_group": "I4/mmm", "property": "relaxed structure and formation energy", "method": {"name": "r²SCAN", "program": "dft", "known_error": "On compounds other than oxides and halides in our tests, it missed measured formation enthalpies by 0.06 eV per atom and volumes by 1.6% on average. Its competing phases and elements may have used any of our builds. Put on one zero, their energies agreed within 0.13 meV per atom in nine of ten, but about one magnetic run in fifty ended in another state."}, "notes": ["A learned potential took the relaxation's first steps, and DFT finished it. No distortion of lower symmetry was looked for, except any that an order of spins or orbitals brings, so the crystal may be unstable against one.", "The values with spin–orbit coupling rest on a further run, with no atom moved. All the others leave it out.", "The hull is built from a list of measured and predicted phases of these elements, in the same method. Most of those were relaxed by a learned potential and then loosely by DFT, which in a few left the potential's cell as it was.", "In our tests the cohesive energies of 22 transition metals missed by 0.4 eV per atom on average, and a compound carries its elements' errors in proportion.", "The states at the Fermi level are averaged over about 0.1 eV.", "A label such as La1 counts that element's sites, in the structure's order.", "Our list of phases has no other structure of this formula, so none was compared."], "values": {"formation_energy_eV_per_atom": -1.317, "energy_above_hull_meV_per_atom": 94, "cohesive_energy_eV_per_atom": 6.31, "band_gap_eV": 0.0, "states_at_fermi_level_per_eV_per_atom": 0.22, "unenhanced_sommerfeld_coefficient_mJ_per_K2_per_mol_of_atoms": 0.52, "density_g_per_cm3": 9.44, "volume_Å3_per_atom": 15.31, "magnetic_order": "none", "formation_energy_with_spin_orbit_eV_per_atom": -1.313, "band_gap_with_spin_orbit_eV": 0.0, "states_at_fermi_level_with_spin_orbit_per_eV_per_atom": 0.22, "dimensions_of_bonding": 3, "is_polar": false, "nearest_neighbours_Å": {"B–N": 1.44, "Pt–B": 2.3, "La–N": 2.53}, "neighbours": {"La1": "6 N (2 at 2.53 and 4 at 2.70 Å) and 12 La (8 at 3.74 and 4 at 3.82 Å) [LaN₆ octahedron]", "La2": "5 N (1 at 2.59 and 4 at 2.70 Å), 4 B at 3.03 Å, 4 Pt at 3.27 Å and 8 La (4 at 3.74 and 4 at 3.82 Å)", "Pt": "4 B at 2.30 Å, 4 Pt at 2.70 Å and 4 La at 3.27 Å [PtB₄ tetrahedron]", "B": "1 N at 1.44 Å and 4 Pt at 2.30 Å", "N1": "6 La (2 at 2.59 and 4 at 2.70 Å)", "N2": "1 B at 1.44 Å and 5 La (1 at 2.53 and 4 at 2.70 Å)"}, "lowest_mixture_of_other_formulas": [{"formula": "LaPt", "space_group": "Cmcm", "share_of_atoms": 0.4, "formation_energy_eV_per_atom": -1.273, "structure_is_from": "the Materials Project"}, {"formula": "LaBN2", "space_group": "P-1", "share_of_atoms": 0.4, "formation_energy_eV_per_atom": -1.564, "structure_is_from": "the Materials Project"}, {"formula": "BN", "space_group": "P6_3/mmc", "share_of_atoms": 0.2, "formation_energy_eV_per_atom": -1.379, "structure_is_from": "the Materials Project"}], "energy_above_that_mixture_meV_per_atom": 94}, "structure": {"cell": {"a": 3.821, "c": 20.968}, "sites": [["La", "2a", 0, 0, 0], ["La", "4e", 0, 0, 0.3766], ["Pt", "4d", 0, 0.5, 0.25], ["B", "4e", 0, 0, 0.1891], ["N", "2b", 0, 0, 0.5], ["N", "4e", 0, 0, 0.1206]], "relaxed_in": "r²SCAN", "before_relaxation": {"source": "a guess, made by putting other elements into a known structure and scaling its cell", "space_group": "I4/mmm", "cell": {"a": 3.84, "c": 21.174}, "sites": [["La", "2a", 0, 0, 0], ["La", "4e", 0, 0, 0.3705], ["Pt", "4d", 0, 0.5, 0.25], ["B", "4e", 0, 0, 0.1937], ["N", "2b", 0, 0, 0.5], ["N", "4e", 0, 0, 0.1242]]}}, "notes_on_the_results": {"notes": ["Through its 6 N, La1 shares edges with 12 La, and corners with 4 La (La–N–La 180°). Through its 5 N, La2 shares edges with 8 La, and corners with 5 La (La–N–La 178 to 180°). That count leaves out Pt and B.", "The formation energy is relative to double hcp La, fcc Pt, α-rhombohedral B and N₂ molecules.", "No lower state came from starting with parallel spins."]}, "run_times": {"relaxation_and_ground_state": ["The learned potential PET-MAD, first guess at the structure, which DFT may not use (10 atoms): 14 s on 4 vCPUs (AMD EPYC).", "r²SCAN single point, 5 runs (10 atoms): from 8 s (243 k-points, light settings) to 17 s (675 k-points) on 4 vCPUs (AMD EPYC), summing to 60 s.", "r²SCAN relaxation (10 atoms, 256 k-points, 5 steps): 20 s on 4 vCPUs (AMD EPYC).", "r²SCAN single point with band energies (10 atoms, 288 k-points, bands at 157 k-points): 6 s on 16 vCPUs (AMD EPYC).", "r²SCAN single point with density of states (10 atoms, 144 k-points, 1,152-point k-mesh for the density of states): 18 s on 4 vCPUs (AMD EPYC).", "r²SCAN+SOC single point with density of states (10 atoms, 144 k-points, 1,152-point k-mesh for the density of states): 21 s on 16 vCPUs (AMD EPYC).", "Together these used 15 vCPU-minutes."]}}